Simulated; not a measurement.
{"formula": "TiNiRhPt", "space_group": "Pmmm", "property": "relaxed structure and formation energy", "method": {"name": "r²SCAN", "program": "dft", "known_error": "On magnetic metals in our tests, it missed measured formation enthalpies by 0.08 eV per atom and volumes by 2% on average. Its competing phases and elements may have used any of our builds. Put on one zero, their energies agreed within 0.13 meV per atom in nine of ten, but about one magnetic run in fifty ended in another state."}, "notes": ["A learned potential took the relaxation's first steps, and DFT finished it. No distortion of lower symmetry was looked for, except any that an order of spins or orbitals brings, so the crystal may be unstable against one.", "The values with spin–orbit coupling rest on a further run, with no atom moved and the spins started along c. All the others leave it out.", "The hull is built from a list of measured and predicted phases of these elements, in the same method. Most of those were relaxed by a learned potential and then loosely by DFT, which in a few left the potential's cell as it was.", "In our tests the cohesive energies of 22 transition metals missed by 0.4 eV per atom on average, and a compound carries its elements' errors in proportion.", "The states at the Fermi level are averaged over about 0.1 eV.", "The formation energy is relative to ω-Ti (lower in r²SCAN than its usual form), ferromagnetic fcc Ni, fcc Rh and fcc Pt.", "Our list of phases has no other structure of this formula, so none was compared.", "r²SCAN can give a metal moments that are too large, or that the real one lacks, and can choose the wrong order."], "structure": {"cell": {"a": 3.651, "b": 3.786, "c": 3.917}, "sites": [["Ti", "1a", 0, 0, 0], ["Ni", "1g", 0, 0.5, 0.5], ["Rh", "1f", 0.5, 0.5, 0], ["Pt", "1d", 0.5, 0, 0.5]], "relaxed_in": "r²SCAN", "before_relaxation": {"source": "a calculated one from the Alexandria database", "space_group": "Pmmm", "cell": {"a": 3.695, "b": 3.822, "c": 3.935}, "sites": [["Ti", "1a", 0, 0, 0], ["Ni", "1g", 0, 0.5, 0.5], ["Rh", "1f", 0.5, 0.5, 0], ["Pt", "1d", 0.5, 0, 0.5]]}}, "values": {"formation_energy_eV_per_atom": -0.762, "energy_above_hull_meV_per_atom": 0, "cohesive_energy_eV_per_atom": 5.88, "band_gap_eV": 0.0, "states_at_fermi_level_per_eV_per_atom": 0.36, "unenhanced_sommerfeld_coefficient_mJ_per_K2_per_mol_of_atoms": 0.85, "density_g_per_cm3": 12.41, "volume_Å3_per_atom": 13.54, "magnetic_order": "ferromagnetic", "kind_of_order_is_decided_in_this_method": true, "net_moment_μB_per_formula_unit": 0.7, "formation_energy_with_spin_orbit_eV_per_atom": -0.758, "band_gap_with_spin_orbit_eV": 0.0, "states_at_fermi_level_with_spin_orbit_per_eV_per_atom": 0.36, "dimensions_of_bonding": 3, "is_polar": false, "nearest_neighbours_Å": {"Ni–Pt": 2.63, "Ti–Rh": 2.63}, "neighbours": {"Ti": "4 Rh at 2.63 Å, 4 Pt at 2.68 Å and 4 Ni at 2.72 Å [cuboctahedron]", "Ni": "4 Pt at 2.63 Å, 4 Rh at 2.68 Å and 4 Ti at 2.72 Å [cuboctahedron]", "Rh": "4 Ti at 2.63 Å, 4 Ni at 2.68 Å and 4 Pt at 2.72 Å [cuboctahedron]", "Pt": "4 Ni at 2.63 Å, 4 Ti at 2.68 Å and 4 Rh at 2.72 Å [cuboctahedron]"}, "shortest_distances_of_other_pairs_Å": {"Ti–Ti": 3.65, "Ni–Ni": 3.65, "Rh–Rh": 3.65, "Pt–Pt": 3.65}, "lowest_mixture_of_other_formulas": [{"formula": "TiNi2Pt", "space_group": "Cmcm", "share_of_atoms": 0.5, "formation_energy_eV_per_atom": -0.666, "structure_is_by_analogy": true}, {"formula": "TiRh2Pt", "space_group": "P4/mmm", "share_of_atoms": 0.5, "formation_energy_eV_per_atom": -0.817, "structure_is_from": "Alexandria"}], "energy_above_that_mixture_meV_per_atom": -20}, "notes_on_the_results": {"notes": ["The relaxed crystal is itself among the listed phases, one from Alexandria."]}, "run_times": {"relaxation_and_ground_state": ["The learned potential PET-OMat, first guess at the structure, which DFT may not use (4 atoms): 6 s on 4 vCPUs (Intel Xeon).", "r²SCAN single point, 12 runs: from 7 s (4 atoms, 784 k-points, light settings) to 48 s (8 atoms, 432 k-points, spin-polarised, light settings) on 4 vCPUs (AMD EPYC), summing to 3.8 min.", "r²SCAN single point, 2 runs (8 atoms, spin-polarised): 13 s (432 k-points, light settings) and 35 s (2,002 k-points) on 16 vCPUs (AMD EPYC).", "r²SCAN relaxation, 3 runs (4 atoms, spin-polarised): from 10 s (686 k-points, 5 steps) to 28 s (4,004 k-points, 5 steps) on 16 vCPUs (AMD EPYC), summing to 60 s.", "r²SCAN single point, 2 runs (8 atoms, 432 k-points, spin-polarised, light settings): 60 s each on 4 vCPUs (AMD EPYC).", "r²SCAN single point (8 atoms, 432 k-points, spin-polarised, light settings): 35 s on 16 vCPUs (AMD EPYC).", "r²SCAN single point with band energies (4 atoms, 4,004 k-points, bands at 618 k-points, spin-polarised): 17 s on 16 vCPUs (AMD EPYC).", "r²SCAN single point with density of states (4 atoms, 2,662 k-points, spin-polarised): 16 s on 16 vCPUs (AMD EPYC).", "r²SCAN+SOC single point with density of states (4 atoms, 2,662 k-points): 35 s on 16 vCPUs (AMD EPYC).", "Together these used 80 vCPU-minutes."]}}